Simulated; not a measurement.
{"formula": "BaSrDyNbO6", "space_group": "P-1", "property": "band gap", "method": {"name": "HSE06, without phonons or spin–orbit coupling", "program": "our DFT code"}, "notes": ["HSE06's band edges were sought on its k-mesh, at points where the ground state's bands lie at or near their edges, and where its own levels pointed to a narrower gap. So a place that symmetry doesn't fix is usually taken from those bands, and is only rough.", "Real 4f levels can lie within the gap, and absorb light below it.", "Coordinates of k are in the reciprocal axes of the conventional cell.", "The remaining notes are on the crystal's structure and ground state.", "Dy is calculated as trivalent, with its 4f electrons held in the core, so their moment and levels are left out. Its PAW file is pslibrary's, regenerated with an added f projector that was set by agreement with VASP."], "structure": {"cell": {"a": 5.917, "b": 5.917, "c": 8.355, "alpha": 89.8, "beta": 89.9, "gamma": 89.61}, "sites": [["Ba", "2i", 0.005, 0.5112, 0.2501], ["Sr", "2i", 0.5015, 0.0179, 0.2495], ["Dy", "1a", 0, 0, 0], ["Dy", "1h", 0.5, 0.5, 0.5], ["Nb", "1b", 0, 0, 0.5], ["Nb", "1e", 0.5, 0.5, 0], ["O", "2i", 0.0634, 0.978, 0.7351], ["O", "2i", 0.2117, 0.2595, 0.4849], ["O", "2i", 0.2386, 0.2905, 0.0119], ["O", "2i", 0.2621, 0.7925, 0.4564], ["O", "2i", 0.2964, 0.7662, 0.0426], ["O", "2i", 0.4535, 0.5431, 0.7648]], "relaxed_in": "r²SCAN", "starting_structure": "a calculated one from the Alexandria database"}, "values": {"band_gap_eV": 4.72, "gap_type": "indirect, but nearly direct", "valence_top_at": "near k = (0.35, −0.33, 0.01)", "conduction_bottom_at": "Γ", "least_direct_gap_eV": 4.74, "least_direct_gap_at": "Γ"}, "ground_state": {"method": "r²SCAN", "program": "our DFT code", "energy_above_hull_meV_per_atom": 13, "band_gap_eV": 3.72, "magnetic_order_without_4f_moments": "none"}, "notes_on_the_results": {"on_the_method": {"known_error": "In our tests on 35 oxides of early transition metals to which it gave over 4 eV, HSE06's gap was always wider than the measured one, mostly an edge of absorption, by 1.0 eV on average."}}, "run_times": {"this_property": ["Our DFT code, HSE06 single point with band energies (20 atoms, 24 k-points, bands at 7 k-points): 4.1 min on 16 vCPUs (Intel Xeon)."]}}